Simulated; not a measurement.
{"formula": "Ba3Se2S", "space_group": "Immm", "property": "effective masses", "method": {"name": "r²SCAN+rVV10 without spin–orbit coupling or phonons, as the bare bands' conductivity masses, averaged over each edge's carriers at 300 K", "program": "The DFT code and BoltzTraP2 26.3.1", "known_error": "In our tests against HSE06 with spin–orbit coupling, r²SCAN's mean masses were 8% off for the electrons of 12 semiconductors and 13% off for the holes of nine, which were mostly too light."}, "notes": ["A carrier's mass is the harmonic mean over directions.", "The distance to the next band is the least at one k-point, among the states within 0.1 eV of the edge.", "Coordinates of k are in the reciprocal axes of the conventional cell.", "The remaining notes are on the crystal's structure and ground state.", "The gap in r²SCAN+rVV10 is typically 20 to 30% too narrow, by our tests."], "values": {"electron_mass_mₑ": 0.43, "electron_masses_by_direction_mₑ": {"along b": 0.41, "along a": 0.44, "along c": 0.44}, "electron_density_of_states_mass_mₑ": 1.0, "effective_density_of_conduction_states_at_300_K_per_cm3": 2.5e+19, "conduction_bottom_at": "zone-boundary point k = (0.5, 0, 0.5)", "distance_to_the_next_conduction_band_eV": 0.43, "hole_mass_mₑ": 0.86, "hole_masses_by_direction_mₑ": {"along b": 0.68, "along c": 0.97, "along a": 1.0}, "hole_density_of_states_mass_mₑ": 2.0, "effective_density_of_valence_states_at_300_K_per_cm3": 6.9e+19, "valence_top_at": "Γ", "distance_to_the_next_valence_band_eV": 0.0}, "structure": {"cell": {"a": 4.618, "b": 6.543, "c": 13.868}, "sites": [["Ba", "2a", 0, 0, 0], ["Ba", "4i", 0, 0, 0.3387], ["Se", "4j", 0.5, 0, 0.1677], ["S", "2d", 0.5, 0, 0.5]], "relaxed_in": "r²SCAN+rVV10", "starting_structure": "a calculated one from the Alexandria database"}, "ground_state": {"method": "r²SCAN+rVV10", "program": "dft", "energy_above_hull_meV_per_atom": 6, "magnetic_order": "none"}, "run_times": {"this_property": ["r²SCAN+rVV10 single point with band energies (6 atoms, 48 k-points, bands at 50 k-points): 11 s on 4 vCPUs (AMD EPYC).", "r²SCAN+rVV10 single point with band energies, 5 runs (6 atoms, 48 k-points): from 10 s (bands at 253 k-points) to 14 s (bands at 320 k-points) on 16 vCPUs (AMD EPYC), summing to 59 s.", "BoltzTraP2, band interpolation and Boltzmann transport (6 atoms, 6 bands, 778 irreducible k-points): 31 s on 4 vCPUs (AMD EPYC).", "Together these used 19 vCPU-minutes."]}}